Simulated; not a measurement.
{"formula": "Fe4(PO4)3", "space_group": "Cc", "property": "relaxed structure and formation energy", "method": {"name": "r²SCAN+U (U = 2.5 eV on Fe)", "program": "dft", "known_error": "On oxides and halides with a U in our tests, it missed measured formation enthalpies by 0.03 eV per atom and volumes by 1% on average. Its competing phases and elements may have used any of our builds. Put on one zero, their energies agreed within 0.13 meV per atom in nine of ten, but about one magnetic run in fifty ended in another state."}, "notes": ["A learned potential took the relaxation's first steps, and DFT finished it. No distortion of lower symmetry was looked for, except any that an order of spins or orbitals brings, so the crystal may be unstable against one.", "The hull is built from a list of measured and predicted phases of these elements, in the same method. Most of those were relaxed by a learned potential and then loosely by DFT, which in a few left the potential's cell as it was.", "The energies of the metals with a U, and of O₂, F₂ and Cl₂, each have a shift that is fitted to measured formation enthalpies.", "A label such as Fe1 counts that element's sites, in the structure's order.", "The formation energy is relative to Fe's fitted energy, black P (measured enthalpies usually start from red P or else from white P, which lies higher) and O₂'s fitted energy.", "Its gap is called direct or indirect in the zone of the magnetic cell, which is twice as large as the crystal's primitive cell and folds its bands.", "In our tests on oxides, the gap in r²SCAN with a U missed measured ones by 0.5 eV on average, and was about as often too wide as too narrow.", "r²SCAN+U can choose the wrong magnetic order, or give one to a crystal that really has none."], "caution": "Some of these results are doubtful; see the notes after them.", "values": {"formation_energy_eV_per_atom": -2.161, "energy_above_hull_meV_per_atom": 16, "band_gap_eV": 0.79, "gap_is_direct": true, "least_direct_gap_eV": 0.79, "density_g_per_cm3": 3.75, "volume_Å3_per_atom": 11.86, "magnetic_order": "antiferromagnetic", "kind_of_order_is_decided_in_this_method": true, "net_moment_μB_per_formula_unit": 0.0, "dimensions_of_bonding": 3, "is_polar": true, "nearest_neighbours_Å": {"P–O": 1.5, "Fe–O": 1.91}, "neighbours": {"Fe1": "4 O at 1.94 to 2.12 Å [FeO₄ square, angles 70 to 106°]", "Fe2 and Fe3": "6 O at 1.98 to 2.41 Å", "Fe4": "6 O at 1.91 to 2.08 Å [FeO₆ octahedron, angles 80 to 106°]", "P1, P2 and P3": "4 O at 1.50 to 1.57 Å", "O1, O2, O4, O6, O9, O10, O11 and O12": "1 P at 1.52 to 1.57 Å and 2 Fe at 1.97 to 2.17 Å", "O3 and O7": "1 P at 1.54 to 1.55 Å and 2 Fe (1 at 1.94 to 2.03 and 1 at 2.33 to 2.41 Å)", "O5 and O8": "1 P at 1.50 to 1.52 Å and 1 Fe at 1.91 to 1.98 Å (P–O–Fe 150 to 151°)"}, "shortest_distances_of_other_pairs_Å": {"Fe–Fe": 3.19}, "lowest_mixture_of_other_formulas": [{"formula": "Fe3(PO4)2", "space_group": "P2_1/c", "share_of_atoms": 0.513, "formation_energy_eV_per_atom": -2.156, "structure_is_from": "the Materials Project"}, {"formula": "Fe7(PO4)6", "space_group": "P-1", "share_of_atoms": 0.487, "formation_energy_eV_per_atom": -2.199, "structure_is_from": "the Materials Project"}], "energy_above_that_mixture_meV_per_atom": 16}, "structure": {"cell": {"a": 12.088, "b": 12.665, "c": 6.497, "beta": 115.03}, "sites": [["Fe", "4a", 0, 0.0037, 0], ["Fe", "4a", 0.0038, 0.2553, 0.0102], ["Fe", "4a", 0.2171, 0.3543, 0.8828], ["Fe", "4a", 0.2919, 0.154, 0.6472], ["P", "4a", 0.0076, 0.2101, 0.513], ["P", "4a", 0.2447, 0.3811, 0.3954], ["P", "4a", 0.2676, 0.1078, 0.135], ["O", "4a", 0.0491, 0.2756, 0.7284], ["O", "4a", 0.1074, 0.1303, 0.5141], ["O", "4a", 0.1293, 0.1074, 0.0755], ["O", "4a", 0.1655, 0.3357, 0.1585], ["O", "4a", 0.21, 0.4916, 0.4278], ["O", "4a", 0.2341, 0.3072, 0.5765], ["O", "4a", 0.2877, 0.1741, 0.9546], ["O", "4a", 0.3143, 0.0045, 0.6451], ["O", "4a", 0.3351, 0.161, 0.3703], ["O", "4a", 0.3821, 0.3792, 0.4329], ["O", "4a", 0.409, 0.3716, 1.0014], ["O", "4a", 0.4642, 0.2193, 0.8009]], "relaxed_in": "r²SCAN+U (U = 2.5 eV on Fe)", "before_relaxation": {"source": "a calculated one from the Materials Project", "space_group": "Cc", "cell": {"a": 12.215, "b": 12.819, "c": 6.563, "beta": 114.87}, "sites": [["Fe", "4a", 0, 0.0032, 0], ["Fe", "4a", 0.0035, 0.2545, 0.007], ["Fe", "4a", 0.2141, 0.3562, 0.8766], ["Fe", "4a", 0.2901, 0.1544, 0.6423], ["P", "4a", 0.0053, 0.2105, 0.508], ["P", "4a", 0.2439, 0.3807, 0.3912], ["P", "4a", 0.2664, 0.1069, 0.1307], ["O", "4a", 0.0463, 0.276, 0.7226], ["O", "4a", 0.1053, 0.1317, 0.5081], ["O", "4a", 0.1284, 0.1072, 0.0725], ["O", "4a", 0.1666, 0.3346, 0.1554], ["O", "4a", 0.2055, 0.4901, 0.4197], ["O", "4a", 0.2333, 0.307, 0.5725], ["O", "4a", 0.286, 0.1722, 0.9491], ["O", "4a", 0.3119, 0.0054, 0.6405], ["O", "4a", 0.3345, 0.1599, 0.3653], ["O", "4a", 0.3813, 0.3807, 0.4319], ["O", "4a", 0.4074, 0.3711, 0.9979], ["O", "4a", 0.4621, 0.2192, 0.7955]]}}, "notes_on_the_results": {"notes": ["Through its 4 O, Fe1 shares edges with 1 Fe and 1 P, and corners with 2 Fe (Fe–O–Fe 127 to 133°) and 2 P. Through its 6 O, Fe2 shares edges with 3 Fe, and corners with 6 P. Through their 6 O, Fe3 and Fe4 each share edges with 2 Fe, and corners with 1 Fe (Fe–O–Fe 127 to 133°) and 6 P. Through its 4 O, P1 shares an edge with 1 Fe, and corners with 6 Fe. Through their 4 O, P2 and P3 each share corners with 7 Fe.", "No other structure of this formula was found to lie lower.", "Occupations of the d shells' natural orbitals, out of 1 for each spin, with U = 2.5 eV on Fe: Fe1, majority 1.00 × 3, 0.99, 0.97 and minority 0.92, 0.17, 0.05, 0.04, 0.03; Fe2, majority 1.00 × 3, 0.99 × 2 and minority 0.98, 0.10, 0.07, 0.03, 0.02; Fe3, majority 1.00 × 3, 0.99 × 2 and minority 0.97, 0.09, 0.08, 0.04, 0.03; Fe4, majority 1.00 × 3, 0.99 × 2 and minority 0.23, 0.21, 0.12, 0.10, 0.07.", "The electrons with a U may settle in several states, and this is the lowest that a search found in this cell."]}, "run_times": {"relaxation_and_ground_state": ["The learned potential PET-OMat, first guess at the structure, which DFT may not use (38 atoms): 15 s on 4 vCPUs (AMD EPYC).", "r²SCAN+U single point, 87 runs: from 23 s (38 atoms, 45 k-points, light settings) to 3.2 min (76 atoms, 48 k-points, spin-polarised) on 16 vCPUs (AMD EPYC), summing to 76 min.", "r²SCAN+U search for the lowest filling of the orbitals, 2 runs (spin-polarised, light settings): 93 s (76 atoms, 4 k-points) and 8.4 min (38 atoms, 12 k-points) on 16 vCPUs (AMD EPYC).", "r²SCAN+U relaxation, 3 runs (spin-polarised): from 2.1 min to 2.5 min (both of those: 38 atoms, 45 k-points, 7 steps) on 16 vCPUs (AMD EPYC), summing to 7.0 min.", "r²SCAN+U single point with band energies, 2 runs (76 atoms, 48 k-points, spin-polarised): 4.1 min (bands at 35 k-points) and 6.3 min (bands at 75 k-points) on 16 vCPUs (AMD EPYC).", "Together these used 28 vCPU-hours."]}}